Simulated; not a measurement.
{"formula": "BaTiO3", "space_group": "P6_3/mmc", "property": "point defect", "of": {"defect": "O vacancy", "site": ["O", "6h", 0.5179, 0.0358, 0.25]}, "method": {"name": "HSE06 supercell at one k-point, with the atoms held where r²SCAN left them after a search in PBEsol, and corrected for its size", "program": "VASP 6.6.1, with our DFT code for the band gap and the permittivities, and pydefect 0.10.1 for the correction", "known_error": "Seven anion vacancies' levels were 0.5 eV from measured ones on average."}, "notes": ["Charges from +2 to 0 were calculated, in a supercell of 90 atoms whose images lie 9.9 Å apart. There, at one mean-value k-point, away from Γ, VASP relaxed six defect structures with PBEsol, and then, with r²SCAN, the best at each charge that the defect held. A relaxation stops, often at its first step in the second functional, once it is predicted to gain under 4 meV more in the first or 8 meV in the second, and that gain is counted. One that runs out of steps may have up to 50 meV left. The size correction (after Kumagai and Oba) uses a static permittivity taken as 121 to over 200 by axis. In our DFT code's perturbation theory with r²SCAN a polar vibration is imaginary, at 123i cm⁻¹, so the crystal has no static permittivity of its own, and that vibration is taken as real and very soft. Of two sites it is on the one that is lowest at a charge of +2, by 0.78 eV in PBEsol. Its other charges were started only there, and on another site its levels may differ.", "In such a compound of Ti, HSE06's gap may be too wide as well as too narrow, and the levels' depths err with it.", "The remaining notes are on the crystal's structure and ground state.", "The crystal lies 8 meV per atom above another structure of this formula, a measured one (COD 9016624) in space group R3m.", "A real form can lie above another if it is made at high pressure or temperature. DFT can also misrank two forms, as r²SCAN puts rutile above anatase, and hcp Co above bcc.", "The gap in r²SCAN is typically 20 to 30% too narrow, by our tests."], "caution": "Some of these results are doubtful; see the notes after them.", "values": {"host_band_gap_eV": 3.32, "stable_charges": null, "transition_levels": [{"charges": "+2/+1", "above_valence_band_eV": null, "below_conduction_band_eV": null}, {"charges": "+1/0", "above_valence_band_eV": null, "below_conduction_band_eV": null}]}, "structure": {"cell": {"a": 5.727, "c": 13.954}, "sites": [["Ba", "2b", 0, 0, 0.25], ["Ba", "4f", "1/3", "2/3", 0.097], ["Ti", "2a", 0, 0, 0], ["Ti", "4f", "1/3", "2/3", 0.6537], ["O", "6h", 0.5179, 0.0358, 0.25], ["O", "12k", 0.1652, 0.3304, 0.5806]], "relaxed_in": "r²SCAN", "starting_structure": "a measured one from the Crystallography Open Database"}, "ground_state": {"method": "r²SCAN", "program": "our DFT code", "energy_above_hull_meV_per_atom": 8, "magnetic_order": "none"}, "notes_on_the_results": {"notes": ["The perfect crystal gains by a distortion that a defect or a carrier set off in another calculation, so it is probably unstable at 0 K, and these numbers are for the undistorted form.", "VASP then ran HSE06 on two of the defect's structures and on the perfect cell, with the atoms held. Those are the states that were stable in r²SCAN or might become so, and the hybrid hasn't tested any other charge. The valence-band top is the perfect cell's highest level, moved by r²SCAN's step from its k-point to the true top, and the gap of 3.3 eV is HSE06's by our DFT code.", "As the Fermi level rises through the gap, the defect's charge seems to go from +2 to +1, then 0. (+2/+1) isn't settled: at a charge of +1, the search for a trapped electron found only one that has at most a quarter of its orbital on any one atom, and whose depth this method can't give. (+1/0) isn't settled: at a charge of +1, the search for a trapped electron found only one that has at most a quarter of its orbital on any one atom, and whose depth this method can't give. It isn't known whether the defect can turn negative.", "Counting from the valence-band top, the study from r²SCAN's energies, in the same gap, has (+2/+1) not settled; (+1/0) not settled. Not all of that study's levels are settled.", "At a charge of +2, its 2 nearest Ti (at first 2.00 Å away) move about 0.15 Å outwards.", "In HSE06 some of the charge is in a band at a charge of +1, so that state is left out.", "These further numbers aren't settled. A state at a charge of +1 isn't counted, since some of the charge is in a band. If it is counted, then by HSE06's own states, at +2 and +1, (+2/+1) lies 0.01 eV below the conduction-band bottom. The energy of an electron in a wide orbital depends on the cell. At its one k-point, the perfect crystal's lowest empty level lies 0.15 eV above the conduction-band bottom, and the electron gains up to 0.11 eV by exchange with itself."]}, "run_times": {"this_property": ["Our DFT code, r²SCAN single point (30 atoms, 32 k-points): 21 s on 4 vCPUs (Intel Xeon Platinum 8488C).", "Our DFT code, HSE06 single point (30 atoms, 32 k-points): 66 s on 16 vCPUs (AMD EPYC).", "Our DFT code, r²SCAN single point with band energies (30 atoms, 75 k-points, bands at 4 k-points): 23 s on 4 vCPUs (Intel Xeon 6975P-C).", "Our DFT code, r²SCAN DFPT Γ-point phonons, permittivity and Born charges with their ground state (30 atoms, 50 k-points, further k-points of its own for the field's response): 1.8 min on 16 vCPUs (AMD EPYC).", "pydefect, finite-size charge corrections, 10 runs: 2 to 4 s each on 4 vCPUs (AMD EPYC), summing to 27 s.", "Its runs, timed or not, include those on the perfect crystal, and the semilocal search for the defect's structures."]}}